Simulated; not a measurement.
{"formula": "Sr(SCN)2", "space_group": "C2/c", "property": "point defect", "of": {"defect": "N on S's site"}, "method": {"name": "DD-RSH-CAM supercell at one k-point, with the atoms held where r²SCAN left them after a search in PBEsol, and corrected for its size", "program": "VASP 6.6.1, with our DFT code for the band gap and the permittivities, and pydefect 0.10.1 for the correction"}, "notes": ["Charges from +1 to −1 were calculated, in a supercell of 56 atoms whose images lie 10.5 Å apart. There, at one mean-value k-point, away from Γ, VASP relaxed ten defect structures with PBEsol, and then, with r²SCAN, the best at each charge that the defect held. A relaxation stops, often at its first step in the second functional, once it is predicted to gain under 4 meV more in the first or 8 meV in the second, and that gain is counted. One that runs out of steps may have up to 50 meV left. The size correction (after Kumagai and Oba) uses a static permittivity of 5.4 to 6.9 by axis.", "Only the nearest neighbours are listed, so longer bonds may be left out.", "The remaining notes are on the crystal's structure and ground state.", "The gap in r²SCAN is typically 20 to 30% too narrow, by our tests."], "caution": "Some of these results are doubtful; see the notes after them.", "structure": {"cell": {"a": 10.012, "b": 6.613, "c": 8.127, "beta": 90.42}, "sites": [["Sr", "4e", 0, 0.095, 0.25], ["C", "8f", 0.1182, 0.3594, 0.8957], ["N", "8f", 0.0592, 0.2187, 0.9467], ["S", "8f", 0.2012, 0.4502, 0.3228]], "relaxed_in": "r²SCAN", "starting_structure": "a measured one from the Crystallography Open Database"}, "values": {"host_band_gap_eV": 6.52, "stable_charges": [1, 0, -1], "transition_levels": [{"charges": "+1/0", "above_valence_band_eV": 1.57, "below_conduction_band_eV": 4.96}, {"charges": "0/-1", "above_valence_band_eV": 2.79, "below_conduction_band_eV": 3.73}]}, "ground_state": {"method": "r²SCAN", "program": "our DFT code", "energy_above_hull_meV_per_atom": 144, "magnetic_order": "none"}, "notes_on_the_results": {"notes": ["VASP then ran DD-RSH-CAM on three of the defect's structures and on the perfect cell, with the atoms held. Those are the states that were stable in r²SCAN or might become so, and the hybrid hasn't tested any other charge. The valence-band top is the perfect cell's highest level, moved by r²SCAN's step from its k-point to the true top, and the gap of 6.5 eV is DD-RSH-CAM's by our DFT code. DD-RSH-CAM's share of exact exchange falls from 100% at short range to 31% at long range, which is the inverse of the crystal's electronic permittivity, and is half way between at 0.4 Å.", "As the Fermi level rises through the gap, the defect's charge goes from +1 to 0, then −1. (+1/0) lies 1.57 eV above the valence-band top and 4.96 eV below the conduction-band bottom. (0/−1) lies 2.79 eV above the valence-band top and 3.73 eV below the conduction-band bottom.", "Counting from the valence-band top, the study from r²SCAN's energies, in HSE06's gap of 5.0 eV, has (+1/0) at 0.66 eV; (0/−1) at 1.70 eV. That puts (+1/0) 4.35 eV and (0/−1) 3.31 eV below HSE06's conduction-band bottom.", "At a charge of −1, it has 1 C at 1.24 Å, where S had 1 C at 1.62 Å, and lies 0.3 Å off the site. At a charge of 0, with one unpaired electron and 80% of the atoms' spin on two N, it has 1 C at 1.22 Å, where S had 1 C at 1.62 Å, and lies 0.8 Å off the site. At a charge of +1, it has 1 C at 1.18 Å, where S had 1 C at 1.62 Å, and lies 0.6 Å off the site, and one S atom has moved 1.4 Å towards the defect's site, and one N and one S have formed a bond of 1.74 Å.", "At a charge of +1, DD-RSH-CAM leaves a force of 3.1 eV/Å, net of any in the perfect cell, on an atom, so that state might gain up to some tenths of an eV by relaxing."], "on_the_method": {"known_error": "This sort of defect wasn't checked systematically, but donors' levels deeper than 0.1 eV were 0.4 eV from measured ones on average, and anion vacancies' 0.2 eV."}}, "run_times": {"this_property": ["Our DFT code, r²SCAN DFPT permittivity and Born charges with their ground state (14 atoms, 45 k-points, further k-points of its own for the field's response): 9 s on 16 vCPUs (AMD EPYC).", "Our DFT code, RPA@r²SCAN dielectric matrix at one q-point with its ground state (14 atoms, 3 k-points, 1,122 empty bands, 150 eV screening cutoff): 28 s on 16 vCPUs (AMD EPYC).", "Our DFT code, DD-RSH-CAM single point (14 atoms, 24 k-points): 42 s on 16 vCPUs (AMD EPYC).", "Our DFT code, DD-RSH-CAM's screened stand-in single point with band energies (14 atoms, 24 k-points, bands at 8 k-points): 1.9 min on 16 vCPUs (AMD EPYC).", "Our DFT code, r²SCAN single point (14 atoms, 45 k-points): 9 s on 4 vCPUs (AMD EPYC).", "Our DFT code, HSE06 single point with band energies (14 atoms, 24 k-points, bands at 8 k-points): 95 s on 16 vCPUs (AMD EPYC).", "Our DFT code, r²SCAN single point with band energies (14 atoms, 75 k-points, bands at 4 k-points): 10 s on 4 vCPUs (AMD EPYC).", "Our DFT code, r²SCAN DFPT Γ-point phonons, permittivity and Born charges with their ground state (14 atoms, 45 k-points, further k-points of its own for the field's response): 19 s on 16 vCPUs (AMD EPYC).", "pydefect, finite-size charge corrections, 11 runs: 1 to 3 s each on 4 vCPUs, summing to 23 s.", "Its runs, timed or not, include those on the perfect crystal, and the semilocal search for the defect's structures."]}}